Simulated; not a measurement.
{"formula": "BaMnO3", "space_group": "P6_3/mmc", "property": "relaxed structure and ground state", "method": {"name": "revPBE+D3", "program": "dft", "in_general": "The crystal is relaxed with density functional theory in a plane-wave PAW code, using revPBE+D3, with spin. That is revPBE, a GGA functional, with the D3(BJ) correction for dispersion forces. DFT starts from a learned potential's guess (PET-MAD or PET-OMat) where that lies near the starting structure, and from the starting structure too where the guess goes far. A few collinear magnetic orders are tried wherever a moment survives, and the relaxation keeps the starting symmetry unless such an order lowers it. All this is at 0 K, for perfectly ordered crystals, without zero-point energy, spin–orbit coupling or a Hubbard U."}, "structure": {"cell": {"a": 5.714, "c": 4.804}, "sites": [["Ba", "2c", "1/3", "2/3", 0.25], ["Mn", "2a", 0, 0, 0], ["O", "6h", 0.8499, 0.6998, 0.25]], "relaxed_in": "revPBE+D3", "starting_structure": "a calculated one from the Materials Project", "before_relaxation": {"space_group": "P6_3mc", "cell": {"a": 5.721, "c": 4.882}, "sites": [["Ba", "2b", "1/3", "2/3", 0], ["Mn", "2a", 0, 0, 0.2344], ["O", "6c", 0.1477, 0.8523, 0.4842]]}}, "values": {"volume_Å3_per_atom": 13.58, "density_g_per_cm3": 5.87, "formation_energy_eV_per_atom": -2.321, "band_gap_eV": 1.9, "least_direct_gap_eV": 2.13, "magnetic_order": "antiferromagnetic", "net_spin_moment_μB_per_formula_unit": 0.0, "largest_atomic_spin_moment_μB": 2.22}, "measured": ["Measured at an unlisted temperature: a = 5.699 Å and c = 4.815 Å (Cussen and Battle, Chemistry of Materials 12, 831, 2000; COD 4002228). The relaxed volume is 0.3% larger. In the measured cell, the relaxed fractional coordinates put every atom within 0.01 Å of its measured place."], "notes_on_the_results": {"notes": ["Relaxed BaMnO₃: space group P6_3/mmc, 10 atoms in the primitive cell, 13.58 Å³ per atom, 5.87 g/cm³", "The crystal began in space group P6_3mc with 10 atoms in the primitive cell, and ended within 0.03 Å of this higher symmetry.", "Neighbours: Ba has 12 O (6 at 2.86 and 6 at 3.01 Å) [BaO₁₂ anticuboctahedron]. Mn has 6 O at 1.91 Å and 2 Mn at 2.40 Å [MnO₆ octahedron, angles 85 to 95°]. O has 2 Mn at 1.91 Å (78° apart) and 4 Ba (2 at 2.86 and 2 at 3.01 Å). The shortest Ba–Mn distance is 3.51 Å.", "DFT ends in this structure both from the starting structure and from a learned potential's guess.", "Formation energy: −2.321 eV per atom, from bcc Ba (space group Im-3m), antiferromagnetic γ-Mn (space group I4/mmm, not its usual form) and O₂ molecules.", "Magnetism: antiferromagnetic, with no net moment. Spins are opposed in all of the Mn–Mn pairs at 2.40 Å. The spins form alternating (102) layers, 2.2 Å apart. The moments within atomic spheres, whose radii are about 0.4 of each atom's shortest bond and so grow with it, are Mn ±2.22 μB.", "This is the lowest state found from 12 collinear starts. On the structure relaxed from parallel spins, rougher runs with fewer k-points give the states these energies in meV per Mn, by the share of Mn–Mn pairs that are opposed: this order (all at 2.45 Å and 2/3 at 5.71 Å), −212; all at 2.45 Å and none at 5.71 Å, −210; half at 2.45 Å and 2/3 at 5.71 Å, −113; half at 2.45 Å and none at 5.71 Å, −111; parallel, 0. With each relaxed and with the full k-points, this state lies 234 meV per Mn below parallel spins. The list leaves out further states, from −3.3 up.", "Band gap (revPBE+D3): 1.90 eV, indirect. The least direct gap is 2.13 eV. That is in the zone of the magnetic cell, which is twice as large as the crystal's primitive cell and folds its bands."]}, "run_times": {"this_calculation": ["The learned potential PET-OMat, first guess at the structure, which DFT may not use (10 atoms): 10 s on 4 vCPUs (Intel Xeon).", "revPBE+D3 single point, 18 runs: from 5 s (10 atoms, 5×5×5 k-mesh, light settings) to 33 s (20 atoms, 108 k-points, spin-polarised, light settings) on 4 vCPUs, summing to 4.2 min.", "revPBE+D3 single point, 2 runs (20 atoms, 108 k-points, spin-polarised, light settings): 9 to 10 s each on 16 vCPUs (AMD EPYC).", "revPBE+D3 relaxation, 3 runs (10 atoms, spin-polarised): from 12 s (80 k-points, 4 steps) to 23 s (150 k-points, 5 steps) on 4 vCPUs, summing to 50 s.", "revPBE+D3 relaxation, 4 runs (spin-polarised): from 10 s (10 atoms, 392 k-points, 2 steps) to 18 s (20 atoms, 36 k-points, 7 steps) on 16 vCPUs, summing to 56 s.", "revPBE+D3 single point with band energies, 2 runs (20 atoms, 144 k-points, spin-polarised): 22 s (bands at 72 k-points) and 40 s (bands at 28 k-points) on 16 vCPUs (AMD EPYC).", "s-dftd3, D3 dispersion energies at several volumes (10 atoms): 1 s on 4 vCPUs (Intel Xeon).", "Together these used 57 vCPU-minutes."]}}